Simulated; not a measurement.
{"formula": "FeCoIr2", "space_group": "I-4m2", "property": "electric field gradients and quadrupole couplings", "method": {"name": "r²SCAN", "program": "dft", "known_error": "These runs use the DFT code's usual PAW data, as the ground state did."}, "notes": ["The gradients are for atoms at rest. Vzz is the tensor's principal value of largest size. A coupling is the size of eQVzz/h, for the isotope's tabulated quadrupole moment Q (Stone, IAEA, INDC(NDS)-0833, 2021). A site's number counts its element's sites in the structure's order.", "Spin–orbit coupling is left out, which can move the gradients at and beside Ir. In our tests it moved some heavy elements' by next to nothing, and Bi's in Bi₂Se₃ by over half.", "The gradients are those of the magnetic state, whose order, uneven filling of the orbitals or slight distortion can give a site a gradient or an asymmetry that the structure's symmetry forbids. Where it makes a site's atoms differ, the largest is given. An NQR line leaves out the hyperfine field of that order, which would split it.", "The remaining notes are on the crystal's structure and ground state.", "r²SCAN puts the magnetic metals Cr, Fe and Co too low in energy beside many of their compounds, so one that has been made can seem unstable, most of all where that element is among its competing phases.", "r²SCAN can give a metal moments that are too large, or that the real one lacks, and can choose the wrong order."], "caution": "Some of these results are doubtful; see the notes after them.", "structure": {"cell": {"a": 3.71, "c": 7.499}, "sites": [["Fe", "2a", 0, 0, 0], ["Co", "2c", 0, 0.5, 0.25], ["Ir", "2b", 0, 0, 0.5], ["Ir", "2d", 0, 0.5, 0.75]], "relaxed_in": "r²SCAN", "starting_structure": "a calculated one from the Alexandria database"}, "values": {"sites": {"Fe": {"Vzz_1e21_V_per_m2": -0.74, "asymmetry": 0.0}, "Co": {"Vzz_1e21_V_per_m2": 2.51, "asymmetry": 0.0, "isotope": "59Co", "quadrupole_coupling_size_MHz": 25.5, "highest_NQR_line_MHz": 5.46}, "Ir1": {"Vzz_1e21_V_per_m2": -3.68, "asymmetry": 0.0, "Vzz_axis": "along c", "isotope": "191Ir", "quadrupole_coupling_size_MHz": 72.6, "highest_NQR_line_MHz": 36.3}, "Ir2": {"Vzz_1e21_V_per_m2": -2.6, "asymmetry": 0.0, "Vzz_axis": "along c", "isotope": "191Ir", "quadrupole_coupling_size_MHz": 51.2, "highest_NQR_line_MHz": 25.6}}}, "ground_state": {"method": "r²SCAN", "program": "dft", "energy_above_hull_meV_per_atom": 101, "magnetic_order": "ferromagnetic", "kind_of_order_is_decided_in_this_method": false}, "notes_on_the_results": {"notes": ["By Löwdin's projections in the DFT code, Ir1's d orbitals hold 7.99 electrons, and dxy + dx²−y² − (dxz + dyz)/2 − dz² is +0.08, with z along the axis of Vzz; Ir2's d orbitals hold 8.00 electrons, and dxy + dx²−y² − (dxz + dyz)/2 − dz² is +0.06, with z along the axis of Vzz. These counts move charge from anions to cations, so they compare only between sites with like neighbours, and to about 0.03 electron. A positive imbalance makes Vzz more positive, but uneven p orbitals, which aren't counted, often outweigh it.", "The gradient at Ir1 and Ir2 is less sure than the known error says.", "At Fe and Co, a coarser mesh of k-points may change the gradient by up to a quarter, or by 0.04 × 10²¹ V/m² where it is small.", "The remaining notes are on the crystal's structure and ground state.", "The magnetic order is undecided, since the lowest states are too close to rank with confidence."]}, "run_times": {"this_property": ["r²SCAN single point with electric field gradients (4 atoms, 21,296 k-points, spin-polarised): 69 s on 16 vCPUs (Intel Xeon).", "r²SCAN single point with electric field gradients on a coarser k-mesh as a check (4 atoms, 7,776 k-points, spin-polarised): 87 s on 4 vCPUs (Intel Xeon).", "r²SCAN single point (4 atoms, 4,800 k-points, spin-polarised): 3.1 min on 4 vCPUs (AMD EPYC).", "Together these used 36 vCPU-minutes."]}}